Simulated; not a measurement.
{"formula": "K4ScNp3Se8", "space_group": "R-3m", "property": "Mössbauer parameters", "of": {"nucleus": "237Np"}, "method": {"name": "r²SCAN+rVV10", "program": "dft", "known_error": "In our tests its isomer shifts missed 6 measured ones by 6 mm/s on average, of a range of 92."}, "notes": ["The parameters are for atoms at rest. They are calculated with harder PAW data than usual. Velocities are for the γ ray of 59.54 keV. The coupling is eQVzz, for the ground level's tabulated quadrupole moment Q of +3886 mb (Stone, IAEA, INDC(NDS)-0833, 2021).", "The isomer shift is against NpAl₂, from the density at the nucleus by a straight line that is fitted to the measured shifts of 6 sites. So few sites, of which only one is in a metal, make the known error itself unsure. The one of Np(VI) was missed by 16 mm/s when it was left out of the fit. We haven't compared this nucleus's calculated couplings with measured ones.", "Spin–orbit coupling is left out, which can move the gradients at and beside Np. In our tests it moved some heavy elements' by next to nothing, and Bi's in Bi₂Se₃ by over half.", "The gradients are those of the magnetic state, whose order, uneven filling of the orbitals or slight distortion can give a site a gradient or an asymmetry that the structure's symmetry forbids.", "The remaining notes are on the crystal's structure and ground state.", "A partly filled 5f shell has several states in r²SCAN, and a calculation can end in one that is up to 0.1 eV per atom above the lowest, with another gap and another ranking of the magnetic orders.", "The ground state's moments on neptunium are the spins alone, without the orbital moments that spin–orbit coupling brings. The real moments on neptunium, and their order, may be quite different, or they may vanish.", "r²SCAN puts the filled 5f levels of neptunium too high and the empty ones too low, so the real gap may be much wider than r²SCAN's.", "The ground state's two gaps alone don't show whether spin–orbit coupling has inverted the bands.", "With spin–orbit coupling a gap in r²SCAN+rVV10 is usually too narrow, unless the bands are inverted, so it needn't be nearer the real one than the gap without.", "r²SCAN+rVV10 can choose the wrong magnetic order, or give one to a crystal that really has none."], "caution": "The crystal's structure or ground state is in some doubt; see the notes after the results.", "structure": {"cell": {"a": 8.465, "c": 22.587}, "sites": [["K", "3a", 0, 0, 0], ["K", "9e", 0.5, 0, 0], ["Sc", "3b", 0, 0, 0.5], ["Np", "9d", 0.5, 0, 0.5], ["Se", "6c", 0, 0, 0.2381], ["Se", "18h", 0.1584, 0.8416, 0.5685]], "relaxed_in": "r²SCAN+rVV10", "starting_structure": "a calculated one from the Alexandria database"}, "values": {"sites": {"Np": {"isomer_shift_mm_per_s": 23, "quadrupole_coupling_mm_per_s": null}}}, "ground_state": {"method": "r²SCAN+rVV10", "program": "dft", "energy_above_hull_meV_per_atom": 12, "magnetic_order": "ferromagnetic", "kind_of_order_is_decided_in_this_method": false}, "notes_on_the_results": {"notes": ["At Np the calculation gives a quadrupole coupling eQVzz of +20.98 mm/s, from Vzz = +10.7 at 71° to its shortest bond (to Se) and η = 0.00, with Vzz in 10²¹ V/m².", "No quadrupole coupling is given as a value, since the f shell may be partly filled, and this calculation can't be relied on for which of its orbitals are filled.", "No hyperfine field is given, since at Np it usually comes mostly from the 5f electrons' orbital moment, which needs spin–orbit coupling.", "The remaining notes are on the crystal's structure and ground state.", "The magnetic order is undecided, since the lowest states are too close to rank with confidence.", "The gap depends on the order: in r²SCAN+rVV10 and on the same k-points, another state, with opposed spins and no net moment, has a gap that is 0.10 eV wider."]}, "run_times": {"this_property": ["r²SCAN+rVV10 single point with electric field gradients (16 atoms, 98 k-points, spin-polarised, 800 eV cutoff): 11 min on 16 vCPUs (Intel Xeon)."]}}